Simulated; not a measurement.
{"formula": "KCr3Te3", "space_group": "P6_3/m", "property": "band gap", "method": {"name": "HSE06, without phonons or spin–orbit coupling, but for the values that name the coupling", "program": "dft", "known_error": "In our tests on 44 magnetic insulators of 3d metals, HSE06 missed the measured gap, mostly an edge of absorption, by 0.7 eV on average, and was usually too wide."}, "notes": ["HSE06 can open a false gap in a magnetic chalcogenide, pnictide or intermetallic compound of V, Cr, Fe, Co or Ni that is really a metal, or make a real gap far too wide: in one of our tests three times the measured one.", "That is with the moments along c, and is only an estimate, since a magnet's band edges may be other states in the two methods.", "The remaining notes are on the crystal's structure and ground state.", "r²SCAN can choose the wrong magnetic order, or give one to a crystal that really has none.", "r²SCAN puts the magnetic metals Cr, Fe and Co too low in energy beside many of their compounds, so this crystal's energy above the hull may be too high."], "values": {"band_gap_eV": 1.13, "gap_type": "indirect", "valence_top_at": "K", "conduction_bottom_at": "M", "least_direct_gap_eV": 1.17, "least_direct_gap_at": "M", "band_gap_with_spin_orbit_eV": 1.04}, "structure": {"cell": {"a": 9.682, "c": 4.739}, "sites": [["K", "2c", "1/3", "2/3", 0.25], ["Cr", "6h", 0.0385, 0.1983, 0.25], ["Te", "6h", 0.3563, 0.2883, 0.25]], "relaxed_in": "r²SCAN", "starting_structure": "a guess, made by putting other elements into another crystal's structure, and relaxing or resizing it with learned potentials"}, "ground_state": {"method": "r²SCAN", "program": "dft", "energy_above_hull_meV_per_atom": 19, "band_gap_eV": 0.65, "band_gap_with_spin_orbit_eV": 0.57, "magnetic_order": "antiferromagnetic"}, "notes_on_the_results": {"notes": ["At their nearest, the two edges' k-points lie 0.22 Å⁻¹ apart.", "The gap with spin–orbit coupling is HSE06's, less the 0.09 eV that the coupling takes from the gap in r²SCAN on this structure."]}, "run_times": {"this_property": ["HSE06 single point with band energies (14 atoms, 45 k-points, bands at 4 k-points, spin-polarised): 4.2 min on 16 vCPUs (Intel Xeon).", "HSE06 single point with band energies (14 atoms, 45 k-points, bands at 4 k-points, spin-polarised): 76 s on 32 vCPUs (AMD EPYC).", "PBEsol+U single point, 2 runs (14 atoms, 12 k-points, spin-polarised): 8 to 11 s each on 4 vCPUs (AMD EPYC).", "PBEsol+U search for the lowest filling of the orbitals (14 atoms, 12 k-points, spin-polarised, light settings): 11 s on 4 vCPUs (AMD EPYC).", "Together these used 1.8 vCPU-hours."]}}